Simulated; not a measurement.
{"formula": "Na3Al(HPO4)(PO4)(OH)", "space_group": "C2/m", "property": "refractive index and optical absorption", "method": {"name": "r²SCAN by independent particles, moved to HSE06's gap, without excitons, local fields, phonons or spin–orbit coupling", "program": "dft", "known_error": "In our tests on 54 crystals with direct gaps over 1.2 eV, it missed the refractive index measured below the gap by 3% on average, while Abbe numbers were about a quarter too high, and absorption near the edge was often only half the measured."}, "notes": ["The onsets share the error of HSE06's gap. In our tests on 19 crystals other than halides to which it gave over 6 eV, HSE06 missed the measured gap, mostly an edge of absorption, by 0.65 eV on average, and was usually too narrow.", "The remaining notes are on the crystal's structure and ground state.", "The gap in r²SCAN is typically 20 to 30% too narrow, by our tests."], "structure": {"cell": {"a": 15.23, "b": 7.046, "c": 7.018, "beta": 96.65}, "sites": [["Na", "4e", 0.25, 0.25, 0], ["Na", "4h", 0, 0.2349, 0.5], ["Na", "4i", 0.3874, 0, 0.7866], ["Al", "4f", 0.25, 0.25, 0.5], ["H", "4i", 0.0612, 0, 0.8971], ["H", "4i", 0.1916, 0, 0.6789], ["P", "4i", 0.1201, 0, 0.207], ["P", "4i", 0.3782, 0, 0.2752], ["O", "4i", 0.0264, 0, 0.2604], ["O", "4i", 0.1197, 0, 0.9791], ["O", "4i", 0.2414, 0, 0.6059], ["O", "4i", 0.3338, 0, 0.0697], ["O", "4i", 0.4781, 0, 0.2876], ["O", "8j", 0.1511, 0.321, 0.6163], ["O", "8j", 0.1715, 0.1799, 0.2733]], "relaxed_in": "r²SCAN", "starting_structure": "a calculated one from the Materials Project"}, "values": {"refractive_index_at_long_wavelengths": 1.52, "electronic_permittivity": 2.32, "refractive_index_at_589_nm": 1.53, "refractive_index_at_589_nm_by_polarisation": {"along b": 1.52, "at 10° from c": 1.53, "at 17° from a": 1.55}, "birefringence_at_long_wavelengths": 0.021, "birefringence_at_589_nm": 0.022, "abbe_number": 85, "onset_of_direct_absorption_at_1_per_μm_eV": 7.94, "onset_above_band_gap_eV": 1.46, "onset_of_direct_absorption_at_10_per_μm_eV": 8.53, "direct_absorption_at_589_nm_per_μm": 0, "efficiency_of_an_ideal_solar_cell_0.5_μm_thick_by_direct_absorption_percent": 0.0}, "ground_state": {"method": "r²SCAN", "program": "dft", "energy_above_hull_meV_per_atom": 0, "magnetic_order": "none"}, "notes_on_the_results": {"notes": ["Every transition is moved up by 1.17 eV, which makes the least direct gap 6.48 eV, as in HSE06. That is also its band gap.", "The transition across r²SCAN's least direct gap, at Γ, is weak: its Kane energy 2|p|²/m is 0.03 eV, as a mean over polarisations. The first transition at that point whose mean Kane energy is 1 eV or more lies 1.47 eV higher.", "Direct absorption that is under 1 per μm, but can still matter in a thick piece, begins at the least direct gap of 6.48 eV.", "Some polarisation reaches 1 per μm at 7.68 eV, and at 8.03 eV all of them do, a spread of 0.35 eV. The first polarisation lies along b and the last perpendicular to the bc plane, 90° apart.", "Up to 13 eV, the mean ε₂, smoothed, has a peak of 2.7 at 12.3 eV."]}, "run_times": {"this_property": ["HSE06 single point with band energies (34 atoms, 18 k-points, bands at 5 k-points): 36 s on 16 vCPUs (AMD EPYC).", "r²SCAN single point with independent-particle optics, 2 runs (34 atoms, 48 k-points): 12 s (1 k-point for the optics, 58 empty bands) and 2.9 min (88 empty bands) on 16 vCPUs (AMD EPYC).", "Together these used 60 vCPU-minutes."]}}